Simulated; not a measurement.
{"formula": "Mg5Te4S", "space_group": "P3m1", "property": "dielectric response", "method": {"name": "r²SCAN perturbation theory for the field, and r²SCAN+rVV10 finite displacements for the vibrations, at 0 K", "program": "dft", "known_error": "In our tests against measurements, in r²SCAN, electronic permittivities of main-group and closed-shell compounds were typically 4% too high (65 crystals), and static ones under 20 were 4% off (85, mostly measured at room temperature)."}, "notes": ["The indices and the reflectance, at normal incidence, hold well below the gap and above the vibrations, and the polarisability is by Clausius and Mossotti's relation. A single permittivity is a mean over directions, and the single index and the reflectance follow from the mean electronic permittivity. The principal indices are listed lowest first, and the birefringence is their spread.", "Tensors have x along a and y in the plane of a and b, and a Born tensor is that of the atom at its site's listed position, with a row for each direction of the field. An element's sites are numbered in the structure's order.", "The listed frequencies are harmonic, at Γ and transverse, with each degenerate set given once. Stability away from Γ wasn't calculated.", "The static permittivity is for a cell that keeps its shape, so it leaves out any part from a piezoelectric strain.", "The values leave out spin–orbit coupling.", "The remaining notes are on the crystal's structure and ground state.", "The gap in r²SCAN+rVV10 is typically 20 to 30% too narrow, by our tests.", "With spin–orbit coupling a gap in r²SCAN+rVV10 is usually too narrow, so it needn't be nearer the real one than the gap without."], "caution": "Some of these results are doubtful; see the notes after them.", "values": {"static_permittivity": 7.44, "electronic_permittivity": 4.8, "ionic_permittivity": 2.64, "refractive_index": 2.19, "principal_refractive_indices": [2.182, 2.182, 2.206], "birefringence": 0.023, "reflectance_below_the_gap": 0.139, "electronic_polarisability_Å3_per_formula_unit": 41.4, "static_permittivity_tensor": [[7.27, 0, 0], [0, 7.27, 0], [0, 0, 7.77]], "electronic_permittivity_tensor": [[4.76, 0, 0], [0, 4.76, 0], [0, 0, 4.87]], "born_charges_e": [{"site": "Mg1", "mean": 2.16, "tensor": [[1.97, 0, 0], [0, 1.97, 0], [0, 0, 2.55]]}, {"site": "Mg2", "mean": 2.18, "tensor": [[1.98, 0, 0], [0, 1.98, 0], [0, 0, 2.58]]}, {"site": "Mg3", "mean": 1.87, "tensor": [[1.84, 0, 0], [0, 1.84, 0], [0, 0, 1.92]]}, {"site": "Mg4", "mean": 1.86, "tensor": [[1.84, 0, 0], [0, 1.84, 0], [0, 0, 1.9]]}, {"site": "Mg5", "mean": 1.86, "tensor": [[1.84, 0, 0], [0, 1.84, 0], [0, 0, 1.9]]}, {"site": "Mg6", "mean": 1.85, "tensor": [[1.87, 0, 0], [0, 1.87, 0], [0, 0, 1.82]]}, {"site": "Mg7", "mean": 1.84, "tensor": [[1.87, 0, 0], [0, 1.87, 0], [0, 0, 1.78]]}, {"site": "Mg8", "mean": 1.86, "tensor": [[1.84, 0, 0], [0, 1.84, 0], [0, 0, 1.9]]}, {"site": "Mg9", "mean": 1.86, "tensor": [[1.84, 0, 0], [0, 1.84, 0], [0, 0, 1.9]]}, {"site": "Mg10", "mean": 1.87, "tensor": [[1.83, 0, 0], [0, 1.83, 0], [0, 0, 1.93]]}, {"site": "Te1", "mean": -1.86, "tensor": [[-1.77, 0, 0], [0, -1.77, 0], [0, 0, -2.04]]}, {"site": "Te2", "mean": -1.88, "tensor": [[-1.8, 0, 0], [0, -1.8, 0], [0, 0, -2.03]]}, {"site": "Te3", "mean": -1.86, "tensor": [[-1.84, 0, 0], [0, -1.84, 0], [0, 0, -1.9]]}, {"site": "Te4", "mean": -1.86, "tensor": [[-1.84, 0, 0], [0, -1.84, 0], [0, 0, -1.9]]}, {"site": "Te5", "mean": -1.83, "tensor": [[-1.8, 0, 0], [0, -1.8, 0], [0, 0, -1.9]]}, {"site": "Te6", "mean": -1.86, "tensor": [[-1.84, 0, 0], [0, -1.84, 0], [0, 0, -1.9]]}, {"site": "Te7", "mean": -1.86, "tensor": [[-1.84, 0, 0], [0, -1.84, 0], [0, 0, -1.9]]}, {"site": "Te8", "mean": -1.86, "tensor": [[-1.84, 0, 0], [0, -1.84, 0], [0, 0, -1.9]]}, {"site": "S1", "mean": -2.17, "tensor": [[-2.08, 0, 0], [0, -2.08, 0], [0, 0, -2.35]]}, {"site": "S2", "mean": -2.17, "tensor": [[-2.08, 0, 0], [0, -2.08, 0], [0, 0, -2.35]]}], "infrared_active_frequencies_cm-1": [16, 16, 28, 28, 34, 35, 37, 39, 41, 69, 70, 73, 78, 100, 111, 121, 161, 175, 226, 226, 241, 251, 251, 252, 253, 254, 254, 254, 255, 275, 278, 281, 283, 287, 292, 295, 375, 388], "permittivity_that_each_adds": [0.0, 0.0, 0.0, 0.0, 0.0, 0.0, 0.0, 0.04, 0.0, 0.01, 0.01, 0.0, 0.01, 0.0, 0.0, 0.0, 0.0, 0.02, 0.0, 0.43, 0.77, 0.0, 0.0, 0.0, 0.0, 0.0, 0.18, 0.01, 1.03, 0.01, 0.0, 0.03, 0.0, 0.0, 0.0, 0.0, 0.08, 0.0], "other_optical_frequencies_cm-1": [], "highest_polar_longitudinal_frequency_cm-1": 389}, "structure": {"cell": {"a": 4.452, "c": 36.175}, "sites": [["Mg", "1a", 0, 0, 0], ["Mg", "1a", 0, 0, 0.1863], ["Mg", "1a", 0, 0, 0.3727], ["Mg", "1a", 0, 0, 0.5818], ["Mg", "1a", 0, 0, 0.791], ["Mg", "1b", "1/3", "2/3", 0.0814], ["Mg", "1b", "1/3", "2/3", 0.2677], ["Mg", "1b", "1/3", "2/3", 0.4772], ["Mg", "1b", "1/3", "2/3", 0.6864], ["Mg", "1b", "1/3", "2/3", 0.8956], ["Te", "1a", 0, 0, 0.1091], ["Te", "1a", 0, 0, 0.2955], ["Te", "1a", 0, 0, 0.5046], ["Te", "1a", 0, 0, 0.7137], ["Te", "1a", 0, 0, 0.9228], ["Te", "1b", "1/3", "2/3", 0.4], ["Te", "1b", "1/3", "2/3", 0.6092], ["Te", "1b", "1/3", "2/3", 0.8183], ["S", "1b", "1/3", "2/3", 0.0144], ["S", "1b", "1/3", "2/3", 0.2007]], "relaxed_in": "r²SCAN+rVV10", "starting_structure": "a calculated one from the Alexandria database"}, "ground_state": {"method": "r²SCAN+rVV10", "program": "dft", "energy_above_hull_meV_per_atom": 50, "magnetic_order": "none"}, "notes_on_the_results": {"notes": ["Of the 2.64 that the ions add to the mean permittivity, 1.03 comes from the vibration at 255 cm⁻¹ (kinetic energy 84% Mg and 16% Te), 0.77 from that at 241 cm⁻¹ (85% Mg and 11% Te) and 0.43 from that at 226 cm⁻¹ (54% Mg and 45% S). The polar vibrations' mean frequency, weighted by what each adds and taken over inverse squares, is 247 cm⁻¹. That leaves out those under 226 cm⁻¹, which together add only 0.10.", "The lowest optical vibration's kinetic energy is 75% Te and 19% Mg, and the highest one's 58% Mg and 42% S.", "The lowest frequency is too near zero to tell whether the crystal would distort, since for such a vibration a real one under 20 cm⁻¹ can't be told from an imaginary one."]}, "run_times": {"this_property": ["r²SCAN+rVV10 finite-difference Γ-point phonons with their ground state (20 atoms, 36 k-points): 3.6 min on 16 vCPUs (AMD EPYC).", "r²SCAN DFPT permittivity and Born charges with their ground state (20 atoms, 36 k-points, further k-points of its own for the field's response): 85 s on 16 vCPUs (AMD EPYC).", "Together these used 80 vCPU-minutes."]}}